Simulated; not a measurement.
{"formula": "C16H18NO3P", "space_group": "P-1", "property": "relaxed structure and formation energy", "method": {"name": "r²SCAN+rVV10", "program": "dft", "known_error": "On molecular and organic crystals with hydrogen in our tests, none with a Hubbard U, it put 14 formation energies 0.1 eV per atom below their measured enthalpies, and made volumes 5% too small, on average. Its competing phases and elements may have used any of our builds. Put on one zero, their energies agreed within 0.13 meV per atom in nine of ten, but about one magnetic run in fifty ended in another state."}, "notes": ["The hull is built from a list of measured and predicted phases of these elements, in the same method. Most of those were relaxed by a learned potential and then loosely by DFT, which in a few left the potential's cell as it was.", "The formation energy leaves out zero-point energy, which matters with so much hydrogen, and in our tests those of compounds rich in N–H bonds lay 0.06 to 0.19 eV per atom below their measured enthalpies.", "The cohesive energy is relative to free atoms, and not to free molecules.", "An organic compound can lie far above the hull and still keep, since its bonds change only over high barriers.", "The groups are judged by their atoms' distances, and leave out bonds to metals.", "A label such as C1 counts that element's sites, in the structure's order.", "The formation energy is relative to graphite, H₂ molecules, black P (measured enthalpies usually start from red P or else from white P, which lies higher), O₂ molecules and N₂ molecules.", "Our list of phases has no other structure of this formula, so none was compared.", "In a crystal of molecules, the gap in r²SCAN+rVV10 was typically 35 to 45% narrower than by G₀W₀ in our tests."], "structure": {"cell": {"a": 8.013, "b": 8.092, "c": 11.131, "alpha": 85.79, "beta": 88.2, "gamma": 77.58}, "sites": [["C", "2i", 0.0096, 0.2925, 0.4782], ["C", "2i", 0.0266, 0.5631, 0.8551], ["C", "2i", 0.0429, 0.0751, 0.3411], ["C", "2i", 0.1182, 0.1747, 0.4108], ["C", "2i", 0.1332, 0.9112, 0.6619], ["C", "2i", 0.1638, 0.4127, 0.1399], ["C", "2i", 0.167, 0.6863, 0.5262], ["C", "2i", 0.2056, 0.0313, 0.7315], ["C", "2i", 0.2377, 0.7876, 0.5963], ["C", "2i", 0.2444, 0.531, 0.1846], ["C", "2i", 0.2676, 0.272, 0.0909], ["C", "2i", 0.3081, 0.1531, 0.4126], ["C", "2i", 0.4212, 0.5136, 0.1858], ["C", "2i", 0.4442, 0.2521, 0.0872], ["C", "2i", 0.4801, 0.6285, 0.8653], ["C", "2i", 0.498, 0.3566, 0.763], ["H", "2i", 0.0651, 0.3691, 0.5349], ["H", "2i", 0.0724, 0.5762, 0.762], ["H", "2i", 0.0671, 0.6575, 0.906], ["H", "2i", 0.0898, 0.4374, 0.8922], ["H", "2i", 0.1407, 0.001, 0.9165], ["H", "2i", 0.2099, 0.1466, 0.6743], ["H", "2i", 0.2089, 0.1779, 0.0548], ["H", "2i", 0.2484, 0.5923, 0.4735], ["H", "2i", 0.3367, 0.9745, 0.7574], ["H", "2i", 0.3441, 0.2322, 0.4786], ["H", "2i", 0.3577, 0.189, 0.3241], ["H", "2i", 0.3703, 0.021, 0.4353], ["H", "2i", 0.3751, 0.7724, 0.6009], ["H", "2i", 0.3423, 0.6438, 0.8691], ["H", "2i", 0.363, 0.409, 0.7461], ["H", "2i", 0.4388, 0.687, 0.3208], ["H", "2i", 0.493, 0.7554, 0.1741], ["H", "2i", 0.4763, 0.8553, 0.9542], ["P", "2i", 0.1007, 0.8565, 0.1712], ["O", "2i", 0.1396, 0.6709, 0.2357], ["O", "2i", 0.155, 0.9566, 0.2771], ["O", "2i", 0.1956, 0.8712, 0.0569], ["N", "2i", 0.1053, 0.0793, 0.8407]], "relaxed_in": "r²SCAN+rVV10", "before_relaxation": {"source": "a measured one from the Crystallography Open Database", "space_group": "P-1", "cell": {"a": 8.118, "b": 8.204, "c": 11.287, "alpha": 86.8, "beta": 88.98, "gamma": 76.99}, "sites": [["C", "2i", 0.0018, 0.2895, 0.4799], ["C", "2i", 0.0252, 0.551, 0.8508], ["C", "2i", 0.0409, 0.0783, 0.3405], ["C", "2i", 0.1123, 0.1767, 0.4115], ["C", "2i", 0.1312, 0.913, 0.6638], ["C", "2i", 0.1634, 0.4226, 0.1417], ["C", "2i", 0.1713, 0.6943, 0.525], ["C", "2i", 0.199, 0.0322, 0.7361], ["C", "2i", 0.2377, 0.7946, 0.5967], ["C", "2i", 0.2463, 0.5385, 0.183], ["C", "2i", 0.2634, 0.281, 0.0934], ["C", "2i", 0.3, 0.1612, 0.4142], ["C", "2i", 0.4205, 0.5174, 0.1837], ["C", "2i", 0.4366, 0.258, 0.0884], ["C", "2i", 0.4848, 0.6258, 0.8668], ["C", "2i", 0.4946, 0.356, 0.7662], ["H", "2i", 0.0463, 0.3569, 0.5311], ["H", "2i", 0.0597, 0.5603, 0.7675], ["H", "2i", 0.0617, 0.6361, 0.895], ["H", "2i", 0.0776, 0.4393, 0.8851], ["H", "2i", 0.1226, 0.016, 0.9157], ["H", "2i", 0.2, 0.1356, 0.6867], ["H", "2i", 0.2115, 0.199, 0.0636], ["H", "2i", 0.2446, 0.6143, 0.4792], ["H", "2i", 0.317, 0.9801, 0.759], ["H", "2i", 0.3271, 0.2318, 0.4749], ["H", "2i", 0.3387, 0.1974, 0.3365], ["H", "2i", 0.3567, 0.0442, 0.433], ["H", "2i", 0.3566, 0.7828, 0.6002], ["H", "2i", 0.3651, 0.6436, 0.8704], ["H", "2i", 0.3753, 0.4077, 0.7509], ["H", "2i", 0.4495, 0.6821, 0.3082], ["H", "2i", 0.4972, 0.74, 0.1768], ["H", "2i", 0.4973, 0.8385, 0.9462], ["P", "2i", 0.1054, 0.8624, 0.1702], ["O", "2i", 0.1452, 0.6812, 0.234], ["O", "2i", 0.1556, 0.9637, 0.2748], ["O", "2i", 0.199, 0.8754, 0.0594], ["N", "2i", 0.0979, 0.0765, 0.8435]]}}, "values": {"formation_energy_eV_per_atom": -0.265, "energy_above_hull_meV_per_atom": 158, "cohesive_energy_eV_per_atom": 4.94, "band_gap_eV": 4.35, "gap_is_direct": true, "least_direct_gap_eV": 4.35, "density_g_per_cm3": 1.43, "volume_Å3_per_atom": 9.01, "magnetic_order": "none", "covalent_groups_of_non_metals_per_formula_unit": {"C16H18NO3P": 1}, "dimensions_of_bonding": 0, "is_polar": false, "nearest_neighbours_Å": {"H–N": 1.03, "C–H": 1.08, "C–C": 1.39, "C–O": 1.39, "P–O": 1.47}, "neighbours": {"C1, C7, C9, C11, C14 and C15": "1 H at 1.08 Å and 2 C at 1.39 to 1.40 Å (C–C–C 120 to 121°)", "C2, C12 and C16": "3 H at 1.09 Å and 1 C at 1.50 Å", "C3 and C10": "1 O at 1.39 to 1.40 Å and 2 C at 1.39 Å", "C4, C5, C6 and C13": "3 C at 1.39 to 1.50 Å", "C8": "2 H at 1.09 and 1.10 Å (107° apart), 1 N at 1.47 Å and 1 C at 1.50 Å (N–C–C 113°)", "H1, H2, H3, H4, H6, H7, H8, H9, H10, H11, H12, H13, H14, H15, H16, H17 and H18": "1 C at 1.08 to 1.10 Å", "H5": "1 N at 1.03 Å, facing 1 O at 1.83 Å (N–H···O 177°)", "P": "3 O (1 at 1.47, 1 at 1.59 and 1 at 1.60 Å) and 1 N at 1.63 Å", "O1 and O2": "1 C at 1.39 to 1.40 Å and 1 P at 1.59 to 1.60 Å (C–O–P 123 to 125°)", "O3": "1 P at 1.47 Å", "N": "1 H at 1.03 Å, 1 C at 1.47 Å and 1 P at 1.63 Å (C–N–P 118°)"}, "lowest_mixture_of_other_formulas": [{"formula": "CH4", "space_group": "I-43m", "share_of_atoms": 0.449, "formation_energy_eV_per_atom": -0.258, "structure_is_from": "the Materials Project"}, {"formula": "C", "share_of_atoms": 0.321}, {"formula": "(NH4)4P4O12", "space_group": "Cmce", "share_of_atoms": 0.231, "formation_energy_eV_per_atom": -1.334, "structure_is_from": "the Materials Project"}], "energy_above_that_mixture_meV_per_atom": 158}, "measured": ["Measured at 100 K: a = 8.118 Å, b = 8.204 Å, c = 11.287 Å, α = 86.80°, β = 88.98° and γ = 76.99° (Lu et al., Organic letters, 2010; COD 1502856). The relaxed volume is 3.9% smaller. In the measured cell, the relaxed fractional coordinates put every atom but H within 0.12 Å of its measured place, and every H within 0.24 Å. A measured place of H is often rough, above all where it was found with X-rays, which hardly see H and put it too near the atom that it is bonded to."], "notes_on_the_results": {"notes": ["DFT reaches this structure both by itself and after a learned potential has taken the relaxation's first steps. No distortion of lower symmetry was looked for, except any that an order of spins or orbitals brings, so the crystal may be unstable against one.", "The strongest bonds, judged by their lengths, form separate C₁₆H₁₈PO₃N groups, and the shortest contact between those is H–O at 1.83 Å. Between atoms other than H it is O–N at 2.85 Å.", "No moments survive from a start with parallel spins.", "The band gap is direct, at the zone-boundary point k = (0.5, 0.5, 0.5). The valence bands are as high at the zone-boundary point k = (0.5, 0, 0), to within 0.01 eV. Here k is in the reciprocal axes of the conventional cell."]}, "run_times": {"relaxation_and_ground_state": ["The learned potential PET-MAD, first guess at the structure, which DFT may not use (78 atoms): 56 s on 4 vCPUs (AMD EPYC).", "r²SCAN+rVV10 single point, 2 runs (78 atoms, 12 k-points, spin-polarised): 10 to 13 s each on 16 vCPUs (AMD EPYC).", "r²SCAN+rVV10 relaxation, 4 runs (78 atoms): from 22 s (60 k-points, 2 steps) to 61 s (12 k-points, 15 steps) on 16 vCPUs, summing to 2.5 min.", "r²SCAN+rVV10 single point with band energies, 3 runs (78 atoms, 18 k-points): from 15 s (bands at 46 k-points) to 37 s (bands at 66 k-points) on 16 vCPUs, summing to 78 s.", "Together these used 71 vCPU-minutes."]}}